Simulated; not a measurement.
{"formula": "C16H12F3NO3", "space_group": "P-1", "property": "orbital make-up of the electronic states", "method": {"name": "r²SCAN+rVV10, with Löwdin's projections of the states", "program": "our DFT code", "known_error": "In our tests on 61 crystals, our DFT code and VASP agreed within 0.05 eV on a centre and 1 point on a share nine times in ten, but another choice of orbitals often changes a share by 10 to 60% of itself, and typically moves a centre by 0.1 eV, or by 0.3 for an early metal's d and 0.7 for a metal's p."}, "notes": ["Our DFT code projects the states on free atoms' orbitals, made orthogonal by Löwdin's method, and our own script averages over energy, so counts and shares are approximate.", "A shell's centre is the mean energy of the middle 80% of its filled states, over all its element's atoms, and its marks are the means around their 10% and 90% points. Its count includes its share of the bonds, so a formally empty shell has one too.", "Energies are from the valence-band top, and states are counted down to −12 eV. A shell may have gaps between its marks, so its centre is a mean and needn't be a level. Weight in a distant band can pull a mark far out, and the centre too.", "The shares of the highest filled and the lowest empty state are means over any states that are degenerate with them. Those within 0.3 eV can differ, since a flatter band nearby can outweigh that state.", "The rest of the states lies in shells that aren't named, such as most elements' outer s, or in no orbital, as between the atoms.", "The remaining notes are on the crystal's structure and ground state.", "In a crystal of molecules, the gap in r²SCAN+rVV10 was typically 35 to 45% narrower than by G₀W₀ in our tests."], "caution": "Some of these results are doubtful; see the notes after them.", "structure": {"cell": {"a": 6.795, "b": 9.66, "c": 11.001, "alpha": 97.33, "beta": 106.62, "gamma": 99.61}, "sites": [["C", "2i", 0.0304, 0.042, 0.2776], ["C", "2i", 0.0418, 0.2102, 0.7214], ["C", "2i", 0.0404, 0.929, 0.3451], ["C", "2i", 0.0706, 0.986, 0.856], ["C", "2i", 0.1326, 0.1889, 0.3443], ["C", "2i", 0.1316, 0.2395, 0.8562], ["C", "2i", 0.1506, 0.1243, 0.9224], ["C", "2i", 0.1966, 0.3874, 0.922], ["C", "2i", 0.2588, 0.4324, 0.0509], ["C", "2i", 0.2836, 0.6434, 0.6136], ["C", "2i", 0.3174, 0.5808, 0.1144], ["C", "2i", 0.3333, 0.6965, 0.0493], ["C", "2i", 0.3625, 0.6117, 0.2492], ["C", "2i", 0.3941, 0.8336, 0.1187], ["C", "2i", 0.4015, 0.796, 0.6888], ["C", "2i", 0.4214, 0.7513, 0.3132], ["H", "2i", 0.0304, 0.2986, 0.6701], ["H", "2i", 0.082, 0.896, 0.9052], ["H", "2i", 0.1208, 0.9496, 0.4484], ["H", "2i", 0.1997, 0.2033, 0.4508], ["H", "2i", 0.1858, 0.4656, 0.8591], ["H", "2i", 0.2307, 0.1445, 0.0255], ["H", "2i", 0.2637, 0.3556, 0.115], ["H", "2i", 0.3053, 0.6823, 0.9461], ["H", "2i", 0.3472, 0.526, 0.3026], ["H", "2i", 0.414, 0.928, 0.0763], ["H", "2i", 0.4521, 0.7827, 0.4162], ["H", "2i", 0.4836, 0.9657, 0.2999], ["O", "2i", 0.1473, 0.2901, 0.2896], ["O", "2i", 0.4355, 0.88, 0.6145], ["O", "2i", 0.4464, 0.8192, 0.8074], ["N", "2i", 0.4373, 0.8584, 0.2476], ["F", "2i", 0.0967, 0.6472, 0.5299], ["F", "2i", 0.2461, 0.5523, 0.6908], ["F", "2i", 0.3931, 0.5859, 0.5437]], "relaxed_in": "r²SCAN+rVV10", "starting_structure": "a measured one from the Crystallography Open Database"}, "values": {"filled_shells": {"C 2p": {"electrons_per_atom": 2.6, "centre_eV": -5.0, "lower_mark_eV": -9.8, "upper_mark_eV": -1.1}, "H 1s": {"electrons_per_atom": 0.7, "centre_eV": -5.91, "lower_mark_eV": -9.9, "upper_mark_eV": -2.8}, "O 2p": {"electrons_per_atom": 4.7, "centre_eV": -2.88, "lower_mark_eV": -6.3, "upper_mark_eV": -0.4}, "N 2p": {"electrons_per_atom": 3.5, "centre_eV": -6.49, "lower_mark_eV": -11.0, "upper_mark_eV": -2.1}, "F 2p": {"electrons_per_atom": 5.1, "centre_eV": -5.77, "lower_mark_eV": -9.3, "upper_mark_eV": -4.1}}, "shares_within_0.3_eV_of_the_valence_band_top_percent": {"C 2p": 85, "O 2p": 8, "N 2p": 6, "the rest": 1}, "shares_within_0.3_eV_of_the_conduction_band_bottom_percent": {"C 2p": 81, "N 2p": 9, "O 2p": 7, "the rest": 3}, "shares_of_the_highest_filled_state_percent": {"C 2p": 89, "O 2p": 9, "N 2p": 1, "the rest": 1}, "shares_of_the_lowest_empty_state_percent": {"C 2p": 80, "N 2p": 13, "O 2p": 4, "the rest": 3}}, "ground_state": {"method": "r²SCAN+rVV10", "program": "our DFT code", "energy_above_hull_meV_per_atom": 278, "magnetic_order": "none"}, "notes_on_the_results": {"notes": ["What a shell has below the lowest energy that is counted, as in the 2s bands of N, O and F, is left out, so its count can be short. That limit may run through a band here, so the marks and centres of N 2p may depend on it.", "The remaining notes are on the crystal's structure and ground state.", "Its volume ends 5% smaller than in the measured structure from which it began. The calculation leaves out thermal and zero-point expansion."]}, "run_times": {"this_property": ["Our DFT code, r²SCAN+rVV10 single point with density of states (70 atoms, 36 k-points, 324-point k-mesh for the density of states): 3.5 min on 16 vCPUs (AMD EPYC)."]}}